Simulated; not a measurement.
{"formula": "Na3LiMo2O8·6H2O", "space_group": "R3c", "property": "refractive index and optical absorption", "method": {"name": "r²SCAN by independent particles, moved to HSE06's gap, without excitons, local fields, phonons or spin–orbit coupling", "program": "dft", "known_error": "In our tests on 54 crystals with direct gaps over 1.2 eV, it missed the refractive index measured below the gap by 3% on average, while Abbe numbers were about a quarter too high, and absorption near the edge was often only half the measured."}, "notes": ["The onsets share the error of HSE06's gap. In our tests on 35 oxides of early transition metals to which it gave over 4 eV, HSE06's gap was always wider than the measured one, mostly an edge of absorption, by 1.0 eV on average.", "Coordinates of k are in the reciprocal axes of the conventional cell.", "The remaining notes are on the crystal's structure and ground state.", "In a wide-gap oxide of Ti, V, Nb, Ta, Mo or W, the gap in r²SCAN is typically 0 to 15% below the measured edge of absorption, by our tests."], "structure": {"cell": {"a": 8.668, "c": 30.86}, "sites": [["Na", "18b", 0.0369, 0.2599, 0], ["Li", "6a", 0, 0, 0.2642], ["Mo", "6a", 0, 0, 0.1467], ["Mo", "6a", 0, 0, 0.3988], ["O", "6a", 0, 0, 0.2029], ["O", "6a", 0, 0, 0.4559], ["O", "18b", 0.068, 0.2186, 0.3802], ["O", "18b", 0.1147, 0.414, 0.2055], ["O", "18b", 0.148, 0.4349, 0.4508], ["O", "18b", 0.1595, 0.4592, 0.2936], ["H", "18b", -0.0271, 0.4171, 0.0912], ["H", "18b", -0.0101, 0.3409, 0.5371], ["H", "18b", 0.0489, 0.4551, 0.4574], ["H", "18b", 0.1342, 0.4326, 0.2369]], "relaxed_in": "r²SCAN", "starting_structure": "a measured one from the Crystallography Open Database"}, "values": {"refractive_index_at_long_wavelengths": 1.66, "electronic_permittivity": 2.77, "refractive_index_at_589_nm": 1.69, "refractive_index_at_589_nm_by_polarisation": {"across c": 1.68, "along c": 1.7}, "birefringence_at_long_wavelengths": 0.016, "birefringence_at_589_nm": 0.017, "abbe_number": 37, "onset_of_direct_absorption_at_1_per_μm_eV": 6.27, "onset_above_band_gap_eV": 0.0, "onset_of_direct_absorption_at_10_per_μm_eV": 6.27, "direct_absorption_at_589_nm_per_μm": 0, "efficiency_of_an_ideal_solar_cell_0.5_μm_thick_by_direct_absorption_percent": 0.0}, "ground_state": {"method": "r²SCAN", "program": "dft", "energy_above_hull_meV_per_atom": 1, "magnetic_order": "none"}, "notes_on_the_results": {"notes": ["Every transition is moved up by 1.14 eV, which makes the least direct gap 6.27 eV, as in HSE06. That is also its band gap, to within 0.02 eV.", "The transition across r²SCAN's least direct gap, at a point near k = (0.28, 0.24, 0), is allowed: its Kane energy 2|p|²/m is 2.02 eV, as a mean over polarisations (2.1 across c and 1.9 along c). Several states lie at each end, and the Kane energy is summed over those at one end.", "Up to 13 eV, the mean ε₂, smoothed by 0.1 eV, has peaks of 7.1 at 6.5 eV, 4.6 at 9.7 eV and 2.6 at 11.1 eV."]}, "run_times": {"this_property": ["HSE06 single point with band energies (64 atoms, 16 k-points, bands at 3 k-points): 1.9 min on 16 vCPUs (AMD EPYC).", "r²SCAN single point with independent-particle optics (64 atoms, 25 k-points, 333 bands, k·p interpolation between the k-points): 43 s on 16 vCPUs (AMD EPYC).", "r²SCAN single point with independent-particle optics (64 atoms, 25 k-points, 1 k-point for the optics, 126 empty bands): 36 s on 16 vCPUs (AMD EPYC).", "Together these used 51 vCPU-minutes."]}}